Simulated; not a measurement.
{"formula": "K2CaPbSb2", "space_group": "Ibam", "property": "relaxed structure and formation energy", "method": {"name": "r²SCAN+rVV10", "program": "dft"}, "notes": ["A learned potential took the relaxation's first steps, and DFT finished it. No distortion of lower symmetry was looked for, except any that an order of spins or orbitals brings, so the crystal may be unstable against one.", "The values with spin–orbit coupling rest on a further run, with no atom moved. All the others leave it out.", "The hull is built from a list of measured and predicted phases of these elements, in the same method. Most of those were relaxed by a learned potential and then loosely by DFT, which in a few left the potential's cell as it was.", "Without spin–orbit coupling, which lowers free atoms of Tl, Pb, Bi and Po, the cohesive energy is too high.", "The formation energy is relative to bcc K, fcc Ca, fcc Pb and rhombohedral Sb.", "Our list of phases has no other structure of this formula, so none was compared.", "Without spin–orbit coupling, the gap in r²SCAN+rVV10 of a compound of Pb, Bi or Po can be far wider than the real one, as it is in PbTe and Bi₂Te₃."], "caution": "Some of these results are doubtful; see the notes after them.", "values": {"formation_energy_eV_per_atom": -0.662, "energy_above_hull_meV_per_atom": 45, "cohesive_energy_eV_per_atom": 2.79, "band_gap_eV": 0.32, "gap_is_direct": false, "least_direct_gap_eV": 0.52, "density_g_per_cm3": 4.15, "volume_Å3_per_atom": 37.93, "magnetic_order": "none", "formation_energy_with_spin_orbit_eV_per_atom": -0.652, "band_gap_with_spin_orbit_eV": 0.26, "least_direct_gap_with_spin_orbit_eV": 0.44, "dimensions_of_bonding": 3, "is_polar": false, "nearest_neighbours_Å": {"Ca–Sb": 3.14, "Pb–Sb": 3.23, "K–Sb": 3.56}, "neighbours": {"K": "5 Sb at 3.56 to 3.92 Å, 2 Pb at 3.90 Å, 2 Ca at 4.06 Å and 4 K (2 at 4.34 and 2 at 4.45 Å)", "Ca": "4 Sb at 3.14 Å, 2 Pb at 3.63 Å, 2 Ca at 3.73 Å and 4 K at 4.06 Å", "Pb": "4 Sb at 3.23 Å, 2 Ca at 3.63 Å, 2 Pb at 3.73 Å and 4 K at 3.90 Å", "Sb": "2 Ca at 3.14 Å, 2 Pb at 3.23 Å and 5 K at 3.56 to 3.92 Å"}, "lowest_mixture_of_other_formulas": [{"formula": "K2PbSb", "space_group": "Pbcm", "share_of_atoms": 0.533, "formation_energy_eV_per_atom": -0.509, "structure_is_by_analogy": true}, {"formula": "Ca5Sb4", "space_group": "Cmce", "share_of_atoms": 0.3, "formation_energy_eV_per_atom": -1.19, "structure_is_by_analogy": true}, {"formula": "KPbSb", "space_group": "P6_3mc", "share_of_atoms": 0.1, "formation_energy_eV_per_atom": -0.409, "structure_is_by_analogy": true}, {"formula": "KSb", "space_group": "P2_1/c", "share_of_atoms": 0.067, "formation_energy_eV_per_atom": -0.567, "structure_is_from": "the Materials Project"}], "energy_above_that_mixture_meV_per_atom": 45}, "structure": {"cell": {"a": 7.259, "b": 16.797, "c": 7.467}, "sites": [["K", "8j", 0.2254, 0.3211, 0], ["Ca", "4a", 0, 0, 0.25], ["Pb", "4b", 0.5, 0, 0.25], ["Sb", "8j", 0.2397, 0.1094, 0]], "relaxed_in": "r²SCAN+rVV10", "before_relaxation": {"source": "a calculated one from the Alexandria database", "space_group": "Ibam", "cell": {"a": 7.364, "b": 17.025, "c": 7.53}, "sites": [["K", "8j", 0.2251, 0.3203, 0], ["Ca", "4a", 0, 0, 0.25], ["Pb", "4b", 0.5, 0, 0.25], ["Sb", "8j", 0.2396, 0.1085, 0]]}}, "notes_on_the_results": {"notes": ["With a gap as narrow as this crystal's, r²SCAN+rVV10 can put the wrong valley lowest, as it does in Ge.", "No moments survive from a start with parallel spins.", "The band gap is indirect, from a point near k = (0.55, 0.01, 0) to Γ. The least direct gap lies at a point near k = (0.55, 0.01, 0). Here k is in the reciprocal axes of the conventional cell.", "Spin–orbit coupling changes the gap by at most a third, and on average narrows the direct gaps by under a third of the least one, so the bands are taken not to be inverted by it."], "on_the_method": {"known_error": "On compounds with a large volume per atom in our tests, it missed measured formation enthalpies by 0.06 eV per atom and volumes by 1.7% on average. Its competing phases and elements may have used any of our builds. Put on one zero, their energies agreed within 0.13 meV per atom in nine of ten, but about one magnetic run in fifty ended in another state."}}, "run_times": {"relaxation_and_ground_state": ["The learned potential PET-MAD, first guess at the structure, which DFT may not use (12 atoms): 8 s on 4 vCPUs (Intel Xeon).", "r²SCAN+rVV10 single point, 4 runs (12 atoms): from 8 s (32 k-points, light settings) to 18 s (32 k-points, spin-polarised, light settings) on 4 vCPUs (Intel Xeon), summing to 49 s.", "r²SCAN+rVV10 relaxation, 2 runs (12 atoms): 6 s (75 k-points, 2 steps) and 11 s (48 k-points, 7 steps) on 16 vCPUs (Intel Xeon).", "r²SCAN+rVV10 single point with band energies, 2 runs (12 atoms, 72 k-points): 6 s (bands at 11 k-points) and 9 s (bands at 55 k-points) on 16 vCPUs (Intel Xeon).", "r²SCAN+rVV10+SOC single point with band energies, 2 runs (12 atoms, 32 k-points): 22 s (bands at 11 k-points) and 28 s (with a search for the band edges over many further k-points) on 16 vCPUs (Intel Xeon).", "Together these used 26 vCPU-minutes."]}}